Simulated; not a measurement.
{"formula": "VAu8", "space_group": "I4/mmm", "property": "Bader charges", "method": {"name": "r²SCAN, with Bader's analysis of the density", "program": "our DFT code", "known_error": "In our tests on over 100 crystals, our DFT code's and VASP's mean charges of an element differed by 0.01 e in the median, and by about 0.3 e at most, in perchlorates, where our DFT code's match a calculation with all the electrons."}, "notes": ["Sites are numbered by element in the order of the structure's list, and are given only where an element's atoms differ by 0.05 e or more.", "A Bader charge is not an oxidation state: in a salt it's usually smaller, and in an alloy it also counts how the atoms share the space.", "Our own script averages the atoms' charges, and gives any maximum of the density on a bond between two like atoms of a non-metal or metalloid to those atoms.", "Electrons between the atoms, as in an electride, count as an atom's unless the density has a maximum there.", "The values leave out spin–orbit coupling.", "The remaining notes are on the crystal's structure and ground state.", "r²SCAN can give a metal moments that are too large, or that the real one lacks, and can choose the wrong order."], "caution": "The crystal's structure or ground state is in some doubt; see the notes after the results.", "structure": {"cell": {"a": 8.854, "c": 3.989}, "sites": [["V", "2a", 0, 0, 0], ["Au", "8h", 0.3377, 0.3377, 0], ["Au", "8i", 0.33, 0, 0]], "relaxed_in": "r²SCAN", "starting_structure": "a calculated one, made by putting other elements into a structure from the Materials Project or the Crystallography Open Database and relaxing it with the learned potential PET-OMat"}, "values": {"mean_charges_e": {"V": 1.28, "Au": -0.16}, "charges_of_unlike_sites_e": {"Au1": -0.21, "Au2": -0.11}, "mean_basin_volumes_Å3": {"V": 10.7, "Au": 18.2}}, "ground_state": {"method": "r²SCAN", "program": "our DFT code", "energy_above_hull_meV_per_atom": 40, "magnetic_order": "antiferromagnetic", "kind_of_order_is_decided_in_this_method": false}, "notes_on_the_results": {"notes": ["The remaining notes are on the crystal's structure and ground state.", "The magnetic order is undecided, since the lowest states are too close to rank with confidence."]}, "run_times": {"this_property": ["Our DFT code, r²SCAN single point with Bader charges (18 atoms, 320 k-points, spin-polarised): 2.6 min on 16 vCPUs (AMD EPYC)."]}}